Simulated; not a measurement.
{"formula": "HoPO4", "space_group": "I4_1/amd", "property": "the phonon spectrum, its stability, and the vibrational entropy and zero-point energy", "method": {"name": "harmonic phonons, starting from the crystal as relaxed in r²SCAN", "program": "dft", "settings": {"functional": "r2SCAN"}, "run_in": "r²SCAN", "as_run": ["Harmonic phonons with r²SCAN, by frozen waves at 4 distinct wavevectors, interpolated by phonopy from a superlattice that is at least 11 Å across. The LO–TO splitting is from Born charges and ε∞ found by perturbation theory with r²SCAN."], "by_quantity": ["standard entropy: r²SCAN, harmonic, at 298 K", "heat capacity: r²SCAN, harmonic, at constant volume, at 298 K", "highest phonon at Γ without LO–TO splitting: r²SCAN, harmonic"], "in_general": "Force constants come from frozen waves, after relaxing the crystal again if the functional is another, and the LO–TO splitting from Born charges. Anharmonicity is left out, so a structure that heat keeps stable can have imaginary modes. Soft modes depend strongly on the cell, and therefore on the functional. Nine in ten simple crystals' entropies lie within 6% of measured ones (76 tests; CRC Handbook; Robie and Hemingway, 1995). The DFT code gives the forces and Born charges. Our own scripts find the force constants and frequencies at the calculated wavevectors. phonopy interpolates between them, and the scripts sum over its modes.", "caveats": ["Our PAW files hold the 4f electrons of Ho in the core, as those of a trivalent ion, so its 4f moments and levels are left out unless a method treats that shell by name."]}, "notes": ["Harmonic phonons with r²SCAN, by frozen waves at 4 distinct wavevectors, interpolated by phonopy from a superlattice that is at least 11 Å across. The LO–TO splitting is from Born charges and ε∞ found by perturbation theory with r²SCAN.", "Dispersion: every mode's frequency in cm⁻¹ along three lines from Γ, in the reciprocal axes of the conventional cell, up to the wave that doubles the primitive cell. A point with * is interpolated. At ζ = 0 the modes have the field of a long wave along that line."], "structure": {"origin_choice": 2, "cell": {"a": 6.862, "c": 5.993}, "sites": [["Ho", "4a", 0, 0.75, 0.125], ["P", "4b", 0, 0.25, 0.375], ["O", "16h", 0, 0.0746, 0.2146]], "relaxed_in": "r²SCAN", "starting_structure": "a measured one from the Crystallography Open Database"}, "values": {"has_no_imaginary_phonon_by_r²SCAN": true, "lowest_optical_phonon_at_Γ_(negative_if_imaginary)_by_r²SCAN_in_cm⁻¹": 118, "highest_phonon_at_Γ_without_the_LO_shift_by_r²SCAN_in_cm⁻¹": 1063, "lowest_phonon_among_the_waves_that_double_the_cell_(negative_if_imaginary)_by_r²SCAN_in_cm⁻¹": 60, "most_imaginary_phonon_(negative_or_0_if_there_is_none)_by_r²SCAN_in_cm⁻¹": 0, "top_of_the_phonon_spectrum_by_r²SCAN_in_cm⁻¹": 1189, "mean_phonon_frequency_by_r²SCAN_in_cm⁻¹": 481, "ratio_of_the_lowest_phonon_gap's_upper_edge_to_its_lower_(1_if_there_is_no_gap)_by_r²SCAN": 1.17, "zero-point_energy_by_r²SCAN_in_meV_per_atom": 89.5, "vibrational_entropy_at_298_K_by_r²SCAN_in_J/(K·mol_of_atoms)": 16.4, "harmonic_heat_capacity_at_298_K_by_r²SCAN_in_J/(K·mol_of_atoms)": 16.5}, "notes_on_the_results": {"notes": ["Stability: no mode is imaginary at the wavevectors that were calculated, and the interpolation finds none between them, though it can miss a weak instability to a uniform strain.", "At Γ the optical modes are at 118, 133 (×2), 143, 186 (×2), 202 (×2), 235, 269, 300 (×2), 308, 327, 339 (×2), 416, 485, 514 (×2), 558, 574 (×2), 630, 654, 986, 991 (×2), 1000, 1021 (×2), 1061 and 1063 cm⁻¹. That is without the field of a longitudinal wave, with which the highest is 1189 cm⁻¹. No mode elsewhere is higher.", "On the zone's boundary, where a wave doubles the cell, the lowest mode at each point is 60 cm⁻¹ at q = (0, 0, 1), 82 cm⁻¹ at q = (1/2, 0, 1/2) and 105 cm⁻¹ at q = (1/2, 1/2, 0). The softest has 75% of its kinetic energy on Ho and 16% on O, and moves the atoms mostly perpendicular to c. Ho moves furthest. Here q is in the reciprocal axes of the conventional cell.", "Branches, with each element's share of their kinetic energy: 20 from 0 to 416 cm⁻¹ (60% O, 30% Ho, 10% P); 6 from 485 to 580 cm⁻¹ (83% O, 16% P); 2 from 630 to 678 cm⁻¹ (73% O, 27% P); 8 from 978 to 1189 cm⁻¹ (69% O, 31% P). The widest gap between them spans 300 cm⁻¹. The lowest gap runs from 416 to 485 cm⁻¹, and the frequency of its upper edge is 1.17 times that of its lower edge.", "The mean frequency is 481 cm⁻¹. By element it is 148 for Ho, 655 for P and 521 for O. At 298 K the root-mean-square displacement along one axis, averaged over all directions, is 0.059 Å for Ho, 0.058 Å for P and 0.080 Å for O.", "The zero-point energy is 89.5 meV per atom, and the vibrational free energy, with it, is 67 meV per atom at 298 K, −7 at 600 K and −156 at 1000 K. At 298 K the entropy is 16.4 and the heat capacity at constant volume 16.5 J/(K·mol of atoms), which is 66% of 3R. These leave out anharmonicity and thermal expansion.", "Along (ζ, 0, 0), ζ = 0: 0 (×3), 118, 133 (×2), 143, 186 (×2), 202, 235, 269, 269, 300 (×2), 308, 327, 339, 354, 416, 485, 514, 532, 558, 574 (×2), 630, 654, 986, 991, 1000, 1021 (×2), 1061, 1063, 1122; ζ = 1/2*: 44, 90, 125, 137, 138, 140, 167, 193, 203, 206, 223, 237, 278, 287, 302, 309, 319, 324, 353, 392, 511, 517, 532, 547, 561, 578, 642, 655, 984, 988, 991, 1018, 1030, 1058, 1080, 1114; ζ = 1: 60 (×2), 119 (×2), 150 (×2), 197 (×2), 214 (×2), 217 (×2), 286 (×2), 307 (×2), 320 (×2), 363 (×2), 512 (×2), 526 (×2), 580 (×2), 649 (×2), 983 (×2), 988 (×2), 1039 (×2), 1108 (×2).", "Along (ζ, ζ, 0), ζ = 0: as above; ζ = 1/4*: 68, 76, 90, 129, 130, 148, 149, 194, 197, 201, 228, 253, 273, 294, 302, 304, 330, 332, 348, 403, 502, 525, 540, 546, 559, 572, 638, 652, 983, 995, 996, 1015, 1044, 1063, 1063, 1113; ζ = 1/2: 105 (×2), 125 (×2), 146 (×2), 183 (×2), 210 (×2), 222 (×2), 284 (×2), 311 (×2), 312 (×2), 374 (×2), 526 (×2), 541 (×2), 560 (×2), 647 (×2), 986 (×2), 1005 (×2), 1064 (×2), 1085 (×2).", "Along (0, 0, ζ), ζ = 0: 0 (×3), 118, 133 (×2), 143, 186 (×2), 202 (×2), 235, 300 (×2), 308, 327, 339 (×2), 377, 416, 485, 514 (×2), 558, 574 (×2), 654, 664, 986, 991 (×2), 1000, 1021 (×2), 1063, 1189; ζ = 1/2*: 80 (×2), 117 (×2), 149, 162, 175, 179 (×2), 208 (×2), 243, 291, 300 (×2), 309, 338, 348 (×2), 398, 492, 517 (×2), 522, 565 (×2), 661, 677, 991, 992, 998 (×2), 1017 (×2), 1050, 1178; ζ = 1: 60 (×2), 119 (×2), 150 (×2), 197 (×2), 214 (×2), 217 (×2), 286 (×2), 307 (×2), 320 (×2), 363 (×2), 512 (×2), 526 (×2), 580 (×2), 649 (×2), 983 (×2), 988 (×2), 1039 (×2), 1108 (×2)."]}, "run_times": {"this_calculation": ["r²SCAN single point, 28 runs: from 8 s (12 atoms, 4×4×4 k-mesh) to 51 s (24 atoms, 32 k-points) on 4 vCPUs (Intel Xeon), summing to 16 min.", "r²SCAN DFPT permittivity and Born charges with their ground state (12 atoms, 4×4×4 k-mesh): 92 s on 4 vCPUs (Intel Xeon).", "phonopy, phonon spectrum and thermal properties from given force constants (12 atoms): 3 s on 4 vCPUs (AMD EPYC).", "phonopy, phonon dispersion from given force constants (12 atoms): 1 s on 4 vCPUs (AMD EPYC).", "Together these used 72 vCPU-minutes."]}}